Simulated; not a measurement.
{"formula": "SrGeF6", "space_group": "Fm-3m", "property": "spin–orbit splittings at the band edges", "method": {"name": "r²SCAN with spin–orbit coupling", "program": "dft", "known_error": "In our tests on 11 semiconductors with no atom heavier than tellurium, r²SCAN's split-off energies were typically 5% under the measured ones (in Carrier and Wei, arXiv:cond-mat/0403409), while its gaps are usually too narrow, and its spin splittings have had only one test against measurement (Sakano et al., arXiv:1205.3005)."}, "notes": ["The bands, and so the gap, were made self-consistent with spin–orbit coupling, with no atom moved.", "The crystal has an inversion, which with time reversal keeps every level twofold, so no band's spins are split.", "The remaining notes are on the crystal's structure and ground state.", "The gap of a halide in r²SCAN is typically 25 to 35% too narrow, by our tests."], "structure": {"cell": {"a": 8.411}, "sites": [["Sr", "4a", 0, 0, 0], ["Ge", "4b", 0.5, 0.5, 0.5], ["F", "24e", 0.2861, 0, 0]], "relaxed_in": "r²SCAN", "starting_structure": "a calculated one from the Open Quantum Materials Database"}, "values": {"r²SCAN_gap_without_the_coupling_eV": 7.29, "r²SCAN_gap_with_the_coupling_eV": 7.28, "valence_top_at": "Γ", "conduction_bottom_at": "Γ", "valence_split_off_energy_eV": 0.033, "valence_spin_splitting_meV": 0, "valence_spin_splitting_coefficient_α_eV_Å": 0, "conduction_spin_splitting_meV": 0, "conduction_spin_splitting_coefficient_α_eV_Å": 0}, "ground_state": {"method": "r²SCAN", "program": "dft", "energy_above_hull_meV_per_atom": 33, "magnetic_order": "none"}, "notes_on_the_results": {"notes": ["Without the coupling, the valence edge at Γ is a threefold level. With it, the edge there is fourfold, counting spins, and a twofold level lies 33 meV lower, which is the split-off energy.", "Without the coupling, the conduction edge isn't a threefold level that lies clear of the other bands, so it gets no split-off energy.", "The remaining notes are on the crystal's structure and ground state.", "The crystal lies 33 meV per atom above another structure of this formula, one built by analogy with a form of BaGeF₆, in space group R-3m."]}, "run_times": {"this_property": ["r²SCAN+SOC single point with band energies (8 atoms, 4×4×4 k-mesh, with a search for the band edges over many further k-points): 7 s on 16 vCPUs (AMD EPYC)."]}}